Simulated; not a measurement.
{"formula": "NaCeBr4", "space_group": "C2/m", "property": "band gap", "method": {"name": "HSE06, without phonons or spin–orbit coupling", "program": "dft", "known_error": "We have no test on such magnets, and in our tests on 44 magnetic insulators of 3d metals HSE06 missed the measured gap by 0.7 eV on average."}, "notes": ["The least direct gap is taken within one spin.", "Coordinates of k are in the reciprocal axes of the conventional cell.", "The remaining notes are on the crystal's structure and ground state.", "r²SCAN leaves the 4f electron of trivalent Ce at the Fermi level, which can make an insulator a metal. A partly filled 4f shell has several states in r²SCAN, and a calculation can end in one that is up to 0.1 eV per atom above the lowest.", "r²SCAN+rVV10 can choose the wrong magnetic order, or give one to a crystal that really has none."], "caution": "The crystal's structure or ground state is in some doubt; see the notes after the results.", "structure": {"cell": {"a": 12.645, "b": 4.398, "c": 7.384, "beta": 101.06}, "sites": [["Na", "2a", 0, 0, 0], ["Ce", "2d", 0, 0.5, 0.5], ["Br", "4i", 0.1292, 0, 0.3854], ["Br", "4i", 0.378, 0, 0.1322]], "relaxed_in": "r²SCAN+rVV10", "starting_structure": "a calculated one from the Alexandria database"}, "values": {"band_gap_eV": 4.15, "gap_type": "indirect", "valence_top_at": "zone-boundary point k = (0.5, 0.5, −0.5)", "conduction_bottom_at": "zone-boundary point k = (1, 0, 0)", "least_direct_gap_eV": 4.18, "least_direct_gap_at": "zone-boundary point k = (1, 0, 0)"}, "ground_state": {"method": "r²SCAN+rVV10", "program": "dft", "energy_above_hull_meV_per_atom": 68, "band_gap_eV": 1.04, "magnetic_order": "ferromagnetic", "kind_of_order_is_decided_in_this_method": false}, "notes_on_the_results": {"notes": ["Both edges belong to the majority spin.", "The remaining notes are on the crystal's structure and ground state.", "The magnetic order is undecided, since the lowest states are too close to rank with confidence.", "The magnetic order is in doubt, since the runs that ranked the orders may have filled the orbitals differently."]}, "run_times": {"this_property": ["HSE06 single point with band energies (6 atoms, 36 k-points, bands at 3 k-points, spin-polarised): 98 s on 16 vCPUs (Intel Xeon)."]}}